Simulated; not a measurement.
{"formula": "Cu2MgS2", "space_group": "P-3m1", "property": "orbital make-up of the electronic states", "method": {"name": "r²SCAN, with Löwdin's projections of the states", "program": "our DFT code", "known_error": "In our tests on 61 crystals, our DFT code and VASP agreed within 0.05 eV on a centre and 1 point on a share nine times in ten, but another choice of orbitals often changes a share by 10 to 60% of itself, and typically moves a centre by 0.1 eV, or by 0.3 for an early metal's d and 0.7 for a metal's p."}, "notes": ["Our DFT code projects the states on free atoms' orbitals, made orthogonal by Löwdin's method, and our own script averages over energy, so counts and shares are approximate.", "A shell's centre is the mean energy of the middle 80% of its filled states, over all its element's atoms, and its marks are the means around their 10% and 90% points. Its count includes its share of the bonds, so a formally empty shell has one too.", "Energies are from the valence-band top, and states are counted down to −12 eV, or −17 for S 3p. A shell may have gaps between its marks, so its centre is a mean and needn't be a level. Weight in a distant band can pull a mark far out, and the centre too.", "The shares of the highest filled and the lowest empty state are means over any states that are degenerate with them. Those within 0.3 eV can differ, since a flatter band nearby can outweigh that state.", "The remaining notes are on the crystal's structure and ground state.", "r²SCAN puts Cu's and Ag's filled d levels too high, so such a compound's gap is typically 0.6 to 1.1 eV too narrow, and can close."], "caution": "Some of these results are doubtful; see the notes after them.", "structure": {"cell": {"a": 3.77, "c": 6.277}, "sites": [["Cu", "2d", "1/3", "2/3", 0.3919], ["Mg", "1a", 0, 0, 0], ["S", "2d", "1/3", "2/3", 0.7669]], "relaxed_in": "r²SCAN", "starting_structure": "a calculated one from the Open Quantum Materials Database"}, "values": {"filled_shells": {"Cu 3d": {"electrons_per_atom": 9.8, "centre_eV": -2.05, "lower_mark_eV": -4.0, "upper_mark_eV": -0.8}, "S 3p": {"electrons_per_atom": 5.2, "centre_eV": -4.29, "lower_mark_eV": -6.4, "upper_mark_eV": -0.8}}, "shares_within_0.3_eV_of_the_valence_band_top_percent": {"Cu 3d": 50, "S 3p": 47, "the rest": 3}, "shares_within_0.3_eV_of_the_conduction_band_bottom_percent": {"S 3p": 9, "Cu 3d": 1, "the rest": 90}, "shares_of_the_highest_filled_state_percent": {"S 3p": 50, "Cu 3d": 47, "the rest": 3}, "shares_of_the_lowest_empty_state_percent": {"S 3p": 3, "Cu 3d": 1, "the rest": 96}}, "ground_state": {"method": "r²SCAN", "program": "our DFT code", "energy_above_hull_meV_per_atom": 61, "magnetic_order": "none"}, "notes_on_the_results": {"notes": ["The rest of the states lies in shells that aren't named, such as most elements' outer s, or in no orbital, as between the atoms. At the conduction-band bottom it is so large that the named shells are a poor description. Most metals' empty p shells aren't projected on, so their neighbours' counts and shares take in part of that weight."]}, "run_times": {"this_property": ["Our DFT code, r²SCAN single point with density of states (5 atoms, 256 k-points, 2,601-point k-mesh for the density of states): 16 s on 4 vCPUs (AMD EPYC)."]}}